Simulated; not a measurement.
{"formula": "Pd3PtBi4", "space_group": "Cm", "property": "Bader charges", "method": {"name": "r²SCAN, with Bader's analysis of the density", "program": "our DFT code", "known_error": "In our tests on over 100 crystals, our DFT code's and VASP's mean charges of an element differed by 0.01 e in the median, and by about 0.3 e at most, in perchlorates, where our DFT code's match a calculation with all the electrons."}, "notes": ["Sites are numbered by element in the order of the structure's list, and are given only where an element's atoms differ by 0.05 e or more.", "A Bader charge is not an oxidation state: in a salt it's usually smaller, and in an alloy it also counts how the atoms share the space.", "Our own script averages the atoms' charges, and gives any maximum of the density on a bond between two like atoms of a non-metal or metalloid to those atoms.", "Electrons between the atoms, as in an electride, count as an atom's unless the density has a maximum there.", "The values leave out spin–orbit coupling."], "structure": {"cell": {"a": 7.357, "b": 8.67, "c": 5.67, "beta": 107.88}, "sites": [["Pd", "2a", 0, 0, 0], ["Pd", "4b", 0.05, 0.2537, 0.3453], ["Pt", "2a", 0.4101, 0, 0.0054], ["Bi", "2a", 0.3155, 0, 0.4678], ["Bi", "2a", 0.8351, 0, 0.4625], ["Bi", "4b", 0.1844, 0.2744, 0.8953]], "relaxed_in": "r²SCAN", "starting_structure": "a calculated one, made by putting other elements into a structure from the Materials Project or the Crystallography Open Database and relaxing it with the learned potential PET-OMat"}, "values": {"mean_charges_e": {"Pd": -0.4, "Pt": -0.75, "Bi": 0.49}, "charges_of_unlike_sites_e": {"Bi1": 0.52, "Bi2": 0.43, "Bi3": 0.51}, "mean_basin_volumes_Å3": {"Pd": 18.9, "Pt": 21.5, "Bi": 23.5}}, "ground_state": {"method": "r²SCAN", "program": "our DFT code", "energy_above_hull_meV_per_atom": 61, "magnetic_order": "none"}, "run_times": {"this_property": ["Our DFT code, r²SCAN single point with Bader charges (8 atoms, 576 k-points): 18 s on 16 vCPUs (AMD EPYC)."]}}